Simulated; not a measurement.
{"series": "the step X–Y + H₂ → X–H + H–Y (X and Y are the bond's own atoms), at the bonds of one interface in a stack of Al₂O₃ on Ge(001), at interface 1, the upper (001) face of Ge under Al₂O₃", "what_changes": "the bond", "about": "These values are gathered from the members' own records, and the series may have further members that aren't given here. A pair of members is compared in the methods that have both. The methods disagree on it if two put it in opposite orders, each by more than any stated margin, and it's otherwise too close to tell if one is within that margin. Signs are counted likewise. A percentage is null where the mean size is within the margin. Agreement between methods doesn't show that they're right.", "quantities": [{"quantity": "the barrier from the start, in eV", "methods_and_checks": ["Plane-wave PAW DFT, with waves that fade out about a cutoff of 510 eV and end at 561, the one k-point (¼, ¼, ¼) and 0.01 eV of Gaussian smearing. A learned potential proposed each route, and r²SCAN and HSE06 each relaxed its ends and its elastic band, unless a member's note says otherwise. The other hybrids are single points on HSE06's path, and the other functionals on r²SCAN's. Each member has its own lowest route, so the partner atoms can differ, as well as what the series changes. A route has a start and an end. Each is this route's own local minimum, with the reactants or the products side by side, and their lowest form can lie well under it. Against 10 measured activation energies of H₂'s reaction with dangling bonds and of the H's loss, with zero-point terms, HSE06 was 0.35 eV off on average (16% of their size). That missed our marks, but beat predicting no change between like cases. The others' mean misses were: HISS 0.36 eV (17%), r²SCAN 0.39 eV (18%). At the Si and Ge of a channel, its barriers counted from H₂ in the gas were on average 0.33 eV too low (21%), and its energies to free an H atom 0.48 eV too high (18%). Some of the measured barriers count from H₂ dissolved in the oxide, which could move that first error by 0.1 eV (6%) either way. Those are all in Si, SiGe, SiC or SiO₂, and no other material's, passivant's or step's energy was checked. "], "members": [{"member": "one of the stack's own Al–O bonds, at Al156–O98, 0.9 Å into the amorphous Al₂O₃ from interface 1, the upper (001) face of Ge under Al₂O₃", "note": "In r²SCAN the end lies under 0.03 eV below the top, and so is hardly a minimum.", "HSE06": 2.2, "HISS": 2.24, "r²SCAN": 2.28, "r²SCAN+rVV10": 2.3, "RPBE": 2.35}, {"member": "one of the stack's own Ge–O bonds, at Ge89–O97, 0.1 Å into the amorphous Al₂O₃ from interface 1, the upper (001) face of Ge under Al₂O₃", "HSE06": 0.66, "HISS": 0.56, "r²SCAN": 0.75, "r²SCAN+rVV10": 0.78, "RPBE": 1.02}], "agreement": {"margin": 0.05, "all methods": {"on_each_member's_sign": {"agree": 2, "disagree": 0}, "on_each_pair's_order": {"agree": 1, "disagree": 0}}, "HISS against HSE06": {"on_each_member's_sign": {"agree": 2, "disagree": 0}, "on_each_pair's_order": {"agree": 1, "disagree": 0}, "mean_difference": -0.03, "mean_absolute_difference_as_percent_of_the_mean_size": 4.9, "mean_absolute_difference_in_changes_between_members_as_percent_of_their_mean_size": 9.1}, "r²SCAN against HSE06": {"on_each_member's_sign": {"agree": 2, "disagree": 0}, "on_each_pair's_order": {"agree": 1, "disagree": 0}, "mean_difference": 0.085, "mean_absolute_difference_as_percent_of_the_mean_size": 5.9, "mean_absolute_difference_in_changes_between_members_as_percent_of_their_mean_size": 0.6}, "r²SCAN+rVV10 against HSE06": {"on_each_member's_sign": {"agree": 2, "disagree": 0}, "on_each_pair's_order": {"agree": 1, "disagree": 0}, "mean_difference": 0.11, "mean_absolute_difference_as_percent_of_the_mean_size": 7.7, "mean_absolute_difference_in_changes_between_members_as_percent_of_their_mean_size": 1.3}, "RPBE against HSE06": {"on_each_member's_sign": {"agree": 2, "disagree": 0}, "on_each_pair's_order": {"agree": 1, "disagree": 0}, "mean_difference": 0.255, "mean_absolute_difference_as_percent_of_the_mean_size": 17.8, "mean_absolute_difference_in_changes_between_members_as_percent_of_their_mean_size": 13.6}}}, {"quantity": "the reverse barrier, in eV", "methods_and_checks": ["Plane-wave PAW DFT, with waves that fade out about a cutoff of 510 eV and end at 561, the one k-point (¼, ¼, ¼) and 0.01 eV of Gaussian smearing. A learned potential proposed each route, and r²SCAN and HSE06 each relaxed its ends and its elastic band, unless a member's note says otherwise. The other hybrids are single points on HSE06's path, and the other functionals on r²SCAN's. Each member has its own lowest route, so the partner atoms can differ, as well as what the series changes. A route has a start and an end. Each is this route's own local minimum, with the reactants or the products side by side, and their lowest form can lie well under it. Against 10 measured activation energies of H₂'s reaction with dangling bonds and of the H's loss, with zero-point terms, HSE06 was 0.35 eV off on average (16% of their size). That missed our marks, but beat predicting no change between like cases. The others' mean misses were: HISS 0.36 eV (17%), r²SCAN 0.39 eV (18%). At the Si and Ge of a channel, its barriers counted from H₂ in the gas were on average 0.33 eV too low (21%), and its energies to free an H atom 0.48 eV too high (18%). Some of the measured barriers count from H₂ dissolved in the oxide, which could move that first error by 0.1 eV (6%) either way. Those are all in Si, SiGe, SiC or SiO₂, and no other material's, passivant's or step's energy was checked. "], "members": [{"member": "one of the stack's own Al–O bonds, at Al156–O98, 0.9 Å into the amorphous Al₂O₃ from interface 1, the upper (001) face of Ge under Al₂O₃", "note": "In r²SCAN the end lies under 0.03 eV below the top, and so is hardly a minimum.", "HSE06": 0.07, "HISS": 0.1, "r²SCAN": 0.02, "r²SCAN+rVV10": 0.02, "RPBE": 0.02}, {"member": "one of the stack's own Ge–O bonds, at Ge89–O97, 0.1 Å into the amorphous Al₂O₃ from interface 1, the upper (001) face of Ge under Al₂O₃", "HSE06": 0.64, "HISS": 0.71, "r²SCAN": 0.57, "r²SCAN+rVV10": 0.56, "RPBE": 0.45}], "agreement": {"margin": 0.05, "all methods": {"on_each_member's_sign": {"agree": 1, "disagree": 0, "too_close_to_tell": 1}, "on_each_pair's_order": {"agree": 1, "disagree": 0}}, "HISS against HSE06": {"on_each_member's_sign": {"agree": 2, "disagree": 0}, "on_each_pair's_order": {"agree": 1, "disagree": 0}, "mean_difference": 0.05, "mean_absolute_difference_as_percent_of_the_mean_size": 14.1, "mean_absolute_difference_in_changes_between_members_as_percent_of_their_mean_size": 7.0}, "r²SCAN against HSE06": {"on_each_member's_sign": {"agree": 1, "disagree": 0, "too_close_to_tell": 1}, "on_each_pair's_order": {"agree": 1, "disagree": 0}, "mean_difference": -0.06, "mean_absolute_difference_as_percent_of_the_mean_size": 16.9, "mean_absolute_difference_in_changes_between_members_as_percent_of_their_mean_size": 3.5}, "r²SCAN+rVV10 against HSE06": {"on_each_member's_sign": {"agree": 1, "disagree": 0, "too_close_to_tell": 1}, "on_each_pair's_order": {"agree": 1, "disagree": 0}, "mean_difference": -0.065, "mean_absolute_difference_as_percent_of_the_mean_size": 18.3, "mean_absolute_difference_in_changes_between_members_as_percent_of_their_mean_size": 5.3}, "RPBE against HSE06": {"on_each_member's_sign": {"agree": 1, "disagree": 0, "too_close_to_tell": 1}, "on_each_pair's_order": {"agree": 1, "disagree": 0}, "mean_difference": -0.12, "mean_absolute_difference_as_percent_of_the_mean_size": 33.8, "mean_absolute_difference_in_changes_between_members_as_percent_of_their_mean_size": 24.6}}}, {"quantity": "the reaction energy, in eV", "methods_and_checks": ["Plane-wave PAW DFT, with waves that fade out about a cutoff of 510 eV and end at 561, the one k-point (¼, ¼, ¼) and 0.01 eV of Gaussian smearing. A learned potential proposed each route, and r²SCAN and HSE06 each relaxed its ends and its elastic band, unless a member's note says otherwise. The other hybrids are single points on HSE06's path, and the other functionals on r²SCAN's. Each member has its own lowest route, so the partner atoms can differ, as well as what the series changes. A route has a start and an end. Each is this route's own local minimum, with the reactants or the products side by side, and their lowest form can lie well under it. Against 10 measured activation energies of H₂'s reaction with dangling bonds and of the H's loss, with zero-point terms, HSE06 was 0.35 eV off on average (16% of their size). That missed our marks, but beat predicting no change between like cases. The others' mean misses were: HISS 0.36 eV (17%), r²SCAN 0.39 eV (18%). At the Si and Ge of a channel, its barriers counted from H₂ in the gas were on average 0.33 eV too low (21%), and its energies to free an H atom 0.48 eV too high (18%). Some of the measured barriers count from H₂ dissolved in the oxide, which could move that first error by 0.1 eV (6%) either way. Those are all in Si, SiGe, SiC or SiO₂, and no other material's, passivant's or step's energy was checked. "], "members": [{"member": "one of the stack's own Al–O bonds, at Al156–O98, 0.9 Å into the amorphous Al₂O₃ from interface 1, the upper (001) face of Ge under Al₂O₃", "note": "In r²SCAN the end lies under 0.03 eV below the top, and so is hardly a minimum.", "HSE06": 2.13, "HISS": 2.14, "r²SCAN": 2.26, "r²SCAN+rVV10": 2.29, "RPBE": 2.34}, {"member": "one of the stack's own Ge–O bonds, at Ge89–O97, 0.1 Å into the amorphous Al₂O₃ from interface 1, the upper (001) face of Ge under Al₂O₃", "HSE06": 0.02, "HISS": -0.16, "r²SCAN": 0.19, "r²SCAN+rVV10": 0.22, "RPBE": 0.57}], "agreement": {"margin": 0.05, "all methods": {"on_each_member's_sign": {"agree": 1, "disagree": 1}, "on_each_pair's_order": {"agree": 1, "disagree": 0}}, "HISS against HSE06": {"on_each_member's_sign": {"agree": 1, "disagree": 0, "too_close_to_tell": 1}, "on_each_pair's_order": {"agree": 1, "disagree": 0}, "mean_difference": -0.085, "mean_absolute_difference_as_percent_of_the_mean_size": 8.8, "mean_absolute_difference_in_changes_between_members_as_percent_of_their_mean_size": 9.0}, "r²SCAN against HSE06": {"on_each_member's_sign": {"agree": 1, "disagree": 0, "too_close_to_tell": 1}, "on_each_pair's_order": {"agree": 1, "disagree": 0}, "mean_difference": 0.15, "mean_absolute_difference_as_percent_of_the_mean_size": 14.0, "mean_absolute_difference_in_changes_between_members_as_percent_of_their_mean_size": 1.9}, "r²SCAN+rVV10 against HSE06": {"on_each_member's_sign": {"agree": 1, "disagree": 0, "too_close_to_tell": 1}, "on_each_pair's_order": {"agree": 1, "disagree": 0}, "mean_difference": 0.18, "mean_absolute_difference_as_percent_of_the_mean_size": 16.7, "mean_absolute_difference_in_changes_between_members_as_percent_of_their_mean_size": 1.9}, "RPBE against HSE06": {"on_each_member's_sign": {"agree": 1, "disagree": 0, "too_close_to_tell": 1}, "on_each_pair's_order": {"agree": 1, "disagree": 0}, "mean_difference": 0.38, "mean_absolute_difference_as_percent_of_the_mean_size": 35.3, "mean_absolute_difference_in_changes_between_members_as_percent_of_their_mean_size": 16.1}}}, {"quantity": "the top's height over the separated reactants, with the site neutral, any molecule in the gas and any carrier at the band edge of Ge, in eV", "methods_and_checks": ["Plane-wave PAW DFT, with waves that fade out about a cutoff of 510 eV and end at 561, the one k-point (¼, ¼, ¼) and 0.01 eV of Gaussian smearing. A learned potential proposed each route, and r²SCAN and HSE06 each relaxed its ends and its elastic band, unless a member's note says otherwise. The other hybrids are single points on HSE06's path, and the other functionals on r²SCAN's. Each member has its own lowest route, so the partner atoms can differ, as well as what the series changes. A route has a start and an end. Each is this route's own local minimum, with the reactants or the products side by side, and their lowest form can lie well under it. Against 10 measured activation energies of H₂'s reaction with dangling bonds and of the H's loss, with zero-point terms, HSE06 was 0.35 eV off on average (16% of their size). That missed our marks, but beat predicting no change between like cases. The others' mean misses were: HISS 0.36 eV (17%), r²SCAN 0.39 eV (18%). At the Si and Ge of a channel, its barriers counted from H₂ in the gas were on average 0.33 eV too low (21%), and its energies to free an H atom 0.48 eV too high (18%). Some of the measured barriers count from H₂ dissolved in the oxide, which could move that first error by 0.1 eV (6%) either way. Those are all in Si, SiGe, SiC or SiO₂, and no other material's, passivant's or step's energy was checked. "], "members": [{"member": "one of the stack's own Al–O bonds, at Al156–O98, 0.9 Å into the amorphous Al₂O₃ from interface 1, the upper (001) face of Ge under Al₂O₃", "note": "In r²SCAN the end lies under 0.03 eV below the top, and so is hardly a minimum.", "HSE06": 2.34, "HISS": 2.33, "r²SCAN": 2.33, "r²SCAN+rVV10": 2.23, "RPBE": 2.73}, {"member": "one of the stack's own Ge–O bonds, at Ge89–O97, 0.1 Å into the amorphous Al₂O₃ from interface 1, the upper (001) face of Ge under Al₂O₃", "HSE06": 0.83, "HISS": 0.67, "r²SCAN": 0.84, "r²SCAN+rVV10": 0.76, "RPBE": 1.47}], "agreement": {"margin": 0.05, "all methods": {"on_each_member's_sign": {"agree": 2, "disagree": 0}, "on_each_pair's_order": {"agree": 1, "disagree": 0}}, "HISS against HSE06": {"on_each_member's_sign": {"agree": 2, "disagree": 0}, "on_each_pair's_order": {"agree": 1, "disagree": 0}, "mean_difference": -0.085, "mean_absolute_difference_as_percent_of_the_mean_size": 5.4, "mean_absolute_difference_in_changes_between_members_as_percent_of_their_mean_size": 9.9}, "r²SCAN against HSE06": {"on_each_member's_sign": {"agree": 2, "disagree": 0}, "on_each_pair's_order": {"agree": 1, "disagree": 0}, "mean_difference": 0.0, "mean_absolute_difference_as_percent_of_the_mean_size": 0.6, "mean_absolute_difference_in_changes_between_members_as_percent_of_their_mean_size": 1.3}, "r²SCAN+rVV10 against HSE06": {"on_each_member's_sign": {"agree": 2, "disagree": 0}, "on_each_pair's_order": {"agree": 1, "disagree": 0}, "mean_difference": -0.09, "mean_absolute_difference_as_percent_of_the_mean_size": 5.7, "mean_absolute_difference_in_changes_between_members_as_percent_of_their_mean_size": 2.6}, "RPBE against HSE06": {"on_each_member's_sign": {"agree": 2, "disagree": 0}, "on_each_pair's_order": {"agree": 1, "disagree": 0}, "mean_difference": 0.515, "mean_absolute_difference_as_percent_of_the_mean_size": 32.5, "mean_absolute_difference_in_changes_between_members_as_percent_of_their_mean_size": 16.6}}}]}